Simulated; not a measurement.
{"formula": "MnS", "space_group": "Fm-3m", "property": "the elastic constants, and the bulk, shear and Young's moduli", "method": {"name": "small strains, starting from the crystal as relaxed in r²SCAN", "program": "our DFT code", "run_in": "r²SCAN", "as_run": ["Our DFT code strained the relaxed crystal, in r²SCAN."], "in_general": "The cell is strained slightly along each independent direction, its atoms are relaxed, and the elastic constants are read from the stresses, in the ground state's own method and magnetic order. The moduli are Hill's means for a dense polycrystal at 0 K. They say how a perfect crystal gives at first, and nothing of when it yields or breaks. Our DFT code, VASP or ABINIT gives the forces and stresses, and our own scripts fit the constants to them. Outside our DFT code they also relax the atoms, and they correct VASP's stress for its cutoff."}, "notes": ["Our DFT code strained the relaxed crystal, in r²SCAN."], "structure": {"cell": {"a": 5.169}, "sites": [["Mn", "4a", 0, 0, 0], ["S", "4b", 0.5, 0.5, 0.5]], "relaxed_in": "r²SCAN", "starting_structure": "a measured one from the Crystallography Open Database"}, "values": {"bulk_modulus_in_GPa": 84, "shear_modulus_in_GPa": 48, "Young's_modulus_in_GPa": 120}, "notes_on_the_results": {"notes": ["Elastic constants in GPa (atoms relaxed under strains of about 1%, averaged over magnetic domains): C₁₁ = 150, C₁₂ = 50.7, C₄₄ = 46.4.", "A polycrystal, by Hill's mean: bulk modulus 83.8 GPa, shear modulus 47.6 GPa, Young's modulus 120 GPa, Poisson's ratio 0.26."]}, "run_times": {"this_calculation": ["Our DFT code, r²SCAN relaxation in a fixed cell for the elastic constants, 5 runs (4 atoms, 256 k-points, spin-polarised, 1 step): 12 to 23 s each on 4 vCPUs, summing to 84 s."]}}